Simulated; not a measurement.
{"property": "capture of carriers at a defect's level", "host": "Hf₀.₅Zr₀.₅O₂ in hafnia's polar orthorhombic form, with Hf and Zr in alternate (001) planes", "formula": "HfZrO4", "space_group": "Pc", "defect": "Y on a site of Hf next to Y on a site of Hf", "symbol": "Y_Hf–Y_Hf", "level": "(0/-1)", "series": ["Capture at the levels of Y_Hf–Y_Hf in Hf₀.₅Zr₀.₅O₂ in hafnia's polar orthorhombic form, with Hf and Zr in alternate (001) planes", "Capture at the (0/-1) level of Y_Hf in Hf₀.₅Zr₀.₅O₂ in hafnia's polar orthorhombic form, with Hf and Zr in alternate (001) planes, alone and with a neighbouring defect"], "method": "Every value is calculated by DFT, and not measured, in our plane-wave PAW DFT code. Each is under its method's name: the screened hybrid HSE06; DD-r²SCAN, which is r²SCAN with a share of 1/ε∞ = 0.205 of unscreened exact exchange; the middle-range hybrid HISS; or plain r²SCAN, whose gap is too narrow. The cell has 144 sites, on r²SCAN's lattice, with one mean-value k-point and smooth cutoffs centred on 510 eV (HSE06 and HISS) and 540 eV (DD-r²SCAN and r²SCAN). Each charge's start came from a search of many sites, shapes and spins in r²SCAN and HSE06, on an earlier build, or from further HSE06 relaxations that bettered it. HSE06 relaxed those starts. To find two states that a downhill path joins, one charge's structure is then given the other charge and relaxed. Each method relaxed both states at those spins, and followed each along the line through the minima, with closed shells kept unpolarised. Lower electronic states were searched for at both minima's structures, and not at the other points. The points take a looser SCF tolerance than the default, which moved a test's energy by under 0.2 meV. Where the carrier leaves its orbital on the defect, the difference of the two curves is extended as a straight line. Levels have Kumagai and Oba's correction (Phys. Rev. B 89, 195205), and count from that method's own band edges. The ions beyond the cell are added, as a second vibration that a point charge displaces, to the relaxation energies, Huang–Rhys factors, light, barriers and cross-sections. Cross-sections follow Alkauskas, Yan and Van de Walle (Phys. Rev. B 90, 075202), on each method's anharmonic curves. All take HSE06's electron–phonon coupling with the bands within 26 meV of the edge, uncorrected for the cell's charge, and a point charge's Sommerfeld factor at HSE06's harmonic mean mass. That analysis is by our own code. There is no spin–orbit coupling, dispersion term, vibrational entropy or narrowing of the gap by vibrations.", "lab_check": {"result": "This kind missed most of the marks that were set before it was compared with measurements. Only its levels passed. The figures are HSE06's, mostly for Si, Ge and GaN, and no gate oxide or silicon nitride was checked.", "levels": "Passed in HSE06 and DD-r²SCAN, and missed in the other two. 55 of 57 were found, and missed by 0.13 eV on average (10% of the gap), and by up to 0.67. DD-r²SCAN's missed by 0.13, HISS's by 0.18 and r²SCAN's by 0.28. Differences within a host missed by 0.14 eV, which is 90% of their mean size, though those over 0.2 eV had the right sign in 93% of pairs. The only three in oxides (Ga₂O₃ and ZnO) were all about 0.4 eV too shallow (34 to 71% of their depth). HSE06's gaps of GaN and AlN are 8% too narrow, and the other hybrids' 5 to 16% too wide. Oxides' gaps may be further off.", "relaxation_energies": "Missed. 20 were too large by 0.17 eV on average (53% of the measured mean), as an offset and not a factor, and the other hybrids' were larger still. In GaN about 0.07 eV of that comes from how the measured ones are defined. Changes within a host were good to 28%, and those over 0.1 eV had the right sign in 96% of pairs. Ten phonon energies were 37% too low, largely as they leave out the ions beyond the cell.", "light": "Missed. All 16 energies were too low, by 0.45 eV on average (17%; DD-r²SCAN's missed by 12% and HISS's by 11%) and by up to 1.3 in ZnO, though changes over 0.2 eV within a host all had the right sign. Ten widths in GaN were within 11% on average, but their order was unreliable.", "cross_sections": "Missed badly. 30 of 44 got a value. The 16 that release under three times their relaxation energy were off by a median factor of 10, and by up to 10⁵. The other 14 were off by a median factor of about 6,000, and by up to 10¹⁰ or more, nearly all too low, as were all 7 at attractive centres.", "barriers": "Missed. The cross-sections' own had a value for only 11, which missed by 0.02 eV on average, or as much as their size. Of the 16 classical barriers on the curves, 8 were under 0.1 eV, and the rest were 0.12 to 2.3 eV. So a high barrier or a small cross-section here doesn't show that the real capture is slow."}, "known_error": "A random sample, of 69 levels of 25 defects, was repeated in HSE06 in a cell about twice as large, at one k-point. In gaps over 2 eV the levels moved by 0.3% of the gap on average, the relaxation energies by 1.5% of their mean and the barriers by 5% of theirs. In narrower gaps those were 1.3%, 7% and 27%, the last mostly in a few cases. Cross-sections typically moved under twofold, but at worst by over 10⁵ (in Ge). By the later, fuller set of those repeats, about one in nine distances between the minima, and one in seven Huang–Rhys factors, moved by 10% or more. Searching 26 crossings in all coordinates changed their barriers by about 20% of their mean, and lowered 5 by over 0.1 eV. In a small cell, VASP's HSE06 repeated 172 sums of the two relaxation energies to 0.3% of their mean in the wider gaps, and to 0.5% in the narrower. In one more it ended in another electronic state, and was 55% higher. A barrier that rests on an extended curve is rough. Searching 61 defects again, with three times the random moves, found a lower state at 7 of their 183 stable charges (4%).", "definitions": "Q is the mass-weighted distance along the straight line from the higher charge's minimum (x = 0) to the lower's (x = 1). A charge's relaxation energy is its energy at the other's structure above its own minimum. Its phonon energy is from the cell's curvature along Q about that minimum, and its Huang–Rhys factor counts the phonons in its relaxation. A barrier on the curves is the least classical energy at which the two states meet, with the carrier at its band's edge. Tunnelling or a crossing off the line can make a real activation energy far lower, and a repulsive centre's field adds to it. Marcus's is (released − λ)²/4λ, for the mean relaxation energy λ, where the two are within twofold. A capture is inverted if it releases more than the final charge's relaxation energy. Light's energies are vertical ones, between the level and that band's edge. They're given where they lie in the gap and both charges keep the carrier on the defect, and don't show that it glows. A width is at half height, for a Gaussian. It takes one vibration along the line for all those in the cell, and so is narrower than they would give wherever soft and stiff ones both take part. A cross-section is for direct capture by many phonons alone, into one final structure, and is the coefficient over √(3kT/m), with the density-of-states mass. It leaves out capture through excited or hydrogen-like states, other vibrations, Auger capture and light, so a real one can be far larger. The carrier is taken to be in its band, though many oxides trap holes by themselves. A host's atom between the sites, with an empty site beside it, has sometimes just swung aside by about 1 Å, with its bonds whole. A small v is a vacancy.", "notes_with_values_in_HSE06_unless_they_name_another_method": ["In this host HSE06 traps a hole with no defect, about 0.35 eV from its band's edge. So a defect binds one only by as much as its level is deeper than that.", "Some of these results are doubtful; see the notes after them."], "band_gap_eV": {"HSE06": 5.62, "DD-r²SCAN": 6.33, "HISS": 6.49, "r²SCAN": 4.47}, "level_above_valence_band_eV": {"HSE06": 1.32, "DD-r²SCAN": 1.41, "HISS": 1.79, "r²SCAN": 0.18}, "distance_between_the_minima_u½Å": {"HSE06": 6.34, "DD-r²SCAN": 6.34, "HISS": 6.44, "r²SCAN": 7.12}, "longest_move_of_an_atom_Å": {"HSE06": 0.92, "DD-r²SCAN": 0.91, "HISS": 0.94, "r²SCAN": 0.91}, "part_of_each_relaxation_energy_from_ions_beyond_the_cell_eV": 0.29, "states": [{"charge": 0, "net_spin_μB": 0, "structure_in_HSE06": "One Y lies on a 7-fold site of Hf, with 8 O at 2.20 to 3.01 Å. One Y lies on a 7-fold site of Hf, with 8 O at 2.11 to 2.95 Å. Those two atoms are 4.02 Å apart. Of the host's other atoms, these have drawn together: O–O from 2.72 to 1.45 Å. Of the host's other atoms, these have drawn apart: O–Hf from 2.14 to 3.18 Å.", "relaxation_is_a_rough_one_from_an_extended_curve_in": "HSE06, DD-r²SCAN, HISS and r²SCAN", "relaxation_energy_eV": {"HSE06": 2.57, "DD-r²SCAN": 2.66, "HISS": 3.35, "r²SCAN": 1.26}, "phonon_energy_meV": {"HSE06": 79, "DD-r²SCAN": 79, "HISS": 86, "r²SCAN": 72}, "Huang_Rhys_factor": {"HSE06": 32.0, "DD-r²SCAN": 33.0, "HISS": 39.0, "r²SCAN": 17.0}}, {"charge": -1, "net_spin_μB": 1, "structure_in_HSE06": "One Y lies on a 7-fold site of Hf, with 7 O at 2.20 to 2.34 Å. One Y lies on a 7-fold site of Hf, with 7 O at 2.16 to 2.31 Å. Those two atoms are 3.94 Å apart.", "relaxation_energy_eV": {"HSE06": 4.33, "DD-r²SCAN": 4.61, "HISS": 4.83, "r²SCAN": 4.24}, "phonon_energy_meV": {"HSE06": 38, "DD-r²SCAN": 38, "HISS": 40, "r²SCAN": 37}, "Huang_Rhys_factor": {"HSE06": 110.0, "DD-r²SCAN": 120.0, "HISS": 120.0, "r²SCAN": 110.0}}], "electron_capture": {"reaction": "Y_Hf–Y_Hf(0) + e⁻ → Y_Hf–Y_Hf(-1)", "centre": "neutral", "energy_released_eV": {"HSE06": 4.3, "DD-r²SCAN": 4.92, "HISS": 4.7, "r²SCAN": 4.29}, "barrier_rests_on_an_extended_curve_in": "HSE06, DD-r²SCAN, HISS and r²SCAN", "barrier_on_the_curves_eV": {"HSE06": 0.0, "DD-r²SCAN": "0.0 to 0.1, by where the extension begins", "HISS": 0.01, "r²SCAN": "0.0 to 0.2, by where the extension begins"}, "Marcus's_barrier_eV": {"HSE06": 0.05, "DD-r²SCAN": 0.11, "HISS": 0.02}, "emitted_light_eV": {"DD-r²SCAN": 0.31}, "no_cross_section": "No usable electron–phonon coupling was obtained."}, "hole_capture": {"reaction": "Y_Hf–Y_Hf(-1) + h⁺ → Y_Hf–Y_Hf(0)", "centre": "attractive", "energy_released_eV": {"HSE06": 1.32, "DD-r²SCAN": 1.41, "HISS": 1.79, "r²SCAN": 0.18}, "barrier_rests_on_an_extended_curve_in": "r²SCAN", "Marcus's_barrier_eV": {"HSE06": 0.33, "DD-r²SCAN": 0.34, "HISS": 0.32}, "absorbed_light_that_frees_the_carrier_eV": {"DD-r²SCAN": 6.02, "r²SCAN": 4.42}, "doubts_on_the_cross_section": "The coupling was taken at a minimum beyond the stretch over which the curves follow one orbital, so it may be another orbital's. An attractive centre often captures much faster through its hydrogen-like states.", "direct_multiphonon_cross_section_at_300_K_cm²": {"HSE06": "under 1e-24", "DD-r²SCAN": "under 1e-24", "HISS": "under 1e-24", "r²SCAN": "under 1e-24"}, "in_HSE06": {"coupling_eV_per_u½Å": 0.009, "coupling_taken_at": "Y_Hf–Y_Hf(0)", "Sommerfeld_factor_at_300_K": 9.0}}, "agreement_between_methods": {"the_level_lies": {"in the gap's lower half": "HSE06, DD-r²SCAN, HISS and r²SCAN"}, "the_lower_barrier_on_the_curves_is": {"the electron's": "HSE06 and HISS"}, "the_electron's_capture_is": {"not inverted": "HSE06 and HISS", "inverted": "DD-r²SCAN and r²SCAN"}, "the_hole's_capture_is": {"not inverted": "HSE06, DD-r²SCAN, HISS and r²SCAN"}, "range_of_λ_among_the_hybrids_as_percent_of_its_mean": 17}, "atoms_in_HSE06": {"orbital_that_takes_the_carrier": "By Löwdin's projections at x = 0.5 and one k-point, which can make like atoms differ, it has 41% on O7 (mostly p) and 33% on O2 (mostly p), and 4% on the half of the atoms that is furthest from the defect.", "bonds_and_near_distances_that_change_most_Å_from_0_to_-1": ["O7–O2 1.451 → 2.764", "O2–Hf1 3.175 → 2.113", "O2–Y1 3.006 → 3.763", "Zr2–O7 2.865 → 3.196", "O13–Y2 2.949 → 3.111", "Zr2–O14 2.129 → 2.276"], "columns": "atom | place at x = 0, in Å from the defect's middle | move to x = 1, in Å | moments at x = 0 and 1, in μB | Bader charges likewise", "nearest_atoms": ["Y1 | 1.36 -1.48 -0.07 | 0.02 -0.02 0.02 | 0.00 0.01 | 2.27 2.26", "Y2 | -1.36 1.48 0.07 | -0.01 -0.15 -0.13 | 0.00 0.01 | 2.24 2.27", "O1 | -2.76 2.45 1.31 | 0.02 -0.07 -0.06 | 0.00 0.00 | -1.38 -1.39", "O2 | -1.26 -0.36 -1.02 | -0.89 -0.15 0.14 | 0.00 0.04 | -0.74 -1.37", "O3 | -0.11 -2.48 1.22 | 0.02 -0.02 0.02 | 0.00 0.00 | -1.39 -1.39", "O4 | 0.03 2.73 1.25 | -0.02 -0.04 -0.04 | 0.00 0.00 | -1.39 -1.39", "O5 | 3.10 -0.33 -0.89 | 0.05 -0.03 0.01 | 0.00 0.03 | -1.39 -1.37", "O6 | 2.50 -2.86 -1.40 | 0.01 -0.01 0.00 | 0.00 0.00 | -1.40 -1.40", "O7 | 0.12 0.11 -1.05 | 0.37 0.20 0.06 | 0.00 0.76 | -0.78 -0.87", "O8 | 2.64 -2.83 1.22 | 0.02 0.00 0.02 | 0.00 0.00 | -1.39 -1.39", "O9 | 1.96 -0.35 1.81 | -0.01 -0.02 0.03 | 0.00 0.01 | -1.37 -1.37", "O10 | -0.65 0.26 1.84 | -0.01 -0.03 -0.04 | 0.00 0.00 | -1.37 -1.38", "O11 | -0.14 2.72 -1.41 | -0.01 0.03 -0.02 | 0.00 0.01 | -1.40 -1.40", "O12 | -2.93 2.36 -1.36 | -0.01 0.02 -0.02 | 0.00 0.00 | -1.39 -1.39", "O13 | -3.24 -0.29 1.51 | -0.09 -0.07 0.16 | 0.00 0.00 | -1.40 -1.38", "Zr1 | 1.01 1.36 -2.74 | 0.04 0.01 -0.02 | 0.00 0.00 | 2.73 2.72", "Zr2 | -1.50 -1.47 -2.81 | -0.12 0.05 0.15 | 0.00 0.00 | 2.73 2.73", "Hf1 | -4.05 -1.48 -0.01 | 0.16 0.06 -0.10 | 0.00 0.00 | 2.75 2.77", "O14 | 0.01 -2.43 -3.97 | -0.01 0.03 0.04 | 0.00 0.00 | -1.38 -1.39", "O15 | -2.87 -2.51 -1.36 | -0.01 -0.32 -0.01 | 0.00 0.00 | -1.39 -1.38"]}, "curves_in_HSE06": {"columns": "x | Q in u½Å | the cell's energy in eV above its own minimum, of Y_Hf–Y_Hf(0) | of Y_Hf–Y_Hf(-1). Brackets mark a point that the curve leaves out, as one charge's electrons are changing their state there or before it, and a dash one that wasn't obtained.", "points": ["-0.24 | -1.53 | 2.666 | –", "-0.19 | -1.21 | 1.451 | –", "-0.14 | -0.86 | 0.628 | –", "-0.10 | -0.60 | 0.277 | (4.597)", "0.00 | 0.00 | 0.000 | (4.047)", "0.12 | 0.79 | 0.281 | 2.730", "0.25 | 1.59 | 0.847 | 1.681", "0.38 | 2.38 | 1.430 | 1.060", "0.50 | 3.17 | 1.876 | 0.698", "0.62 | 3.96 | 2.126 | 0.456", "0.75 | 4.76 | 2.188 | 0.252", "0.88 | 5.55 | (2.128) | 0.079", "1.00 | 6.34 | (2.076) | 0.000", "1.18 | 7.45 | (2.314) | 0.263", "1.26 | 7.96 | (2.667) | 0.638", "1.35 | 8.59 | (3.457) | 1.456", "1.44 | 9.15 | (4.642) | 2.667"]}, "repeats": {"HSE06_in_96_sites_at_one_k_point": {"level_above_valence_band_eV": 1.3, "distance_u½Å": 6.18, "relaxation_energies_eV": [2.32, 4.34], "barriers_eV": {"electron": 0.0, "hole": 0.7}}}, "host_crystal": {"primitive_cell_Å": ["0.0000 5.0511 0.0000", "-0.0077 0.0000 5.0781", "5.2654 0.0000 -0.0080"], "supercell_matrix": [[-2, 1, -1], [1, -2, -1], [-1, -2, 1]], "nearest_image_Å": 12.5, "means_over_directions_in_r²SCAN": {"optical_permittivity": 4.88, "static_permittivity": 23.6, "mean_longitudinal_optical_phonon_meV": 83}, "masses_of_one_band_and_valley_in_HSE06": {"electron": {"density_of_states": 1.8, "harmonic_mean": 1.8}, "hole": {"density_of_states": 2.5, "harmonic_mean": 1.7}}}, "notes_on_the_results": {"notes_with_values_in_HSE06_unless_they_name_another_method": ["Y_Hf–Y_Hf(-1) is never the lowest charge (a negative U), by at least 0.28 eV: 0 and -2 are equal at 1.04 eV from the valence band's edge.", "In the search for starts this pair at -1 lay above its separated parts at every Fermi level, so there it isn't bound, and would last only while they can't move.", "In HSE06, DD-r²SCAN, HISS and r²SCAN the carrier changes its orbital on the defect between the minima. The curves keep to one orbital, so barriers beyond that change are less sure.", "In HSE06, DD-r²SCAN and HISS an atom moves by over 0.6 Å, so one straight vibration describes the change only roughly.", "In r²SCAN a curve has a hump between the minima, so the straight line is a poor path, and its barriers, phonon energies and cross-sections may be far off."]}, "run_times": ["HSE06 relaxation and search for lower electronic states in our DFT code, 3 runs (144 atoms): 32 to 49 s each on one H100.", "HSE06 in our DFT code: both charges' relaxations, the points of both curves, and the searches for lower electronic states, 2 runs (96 to 144 atoms): 170 to 294 s each on one H100.", "HSE06 relaxation of the perfect supercell, and band edges in the primitive cell, in our DFT code, 2 runs (96 to 144 atoms): 12 to 24 s each on one H200.", "HSE06 electron–phonon couplings with the band edges in our DFT code (144 atoms): 61 s on one H100.", "DD-r²SCAN in our DFT code: both charges' relaxations, the points of both curves, and the searches for lower electronic states (144 atoms): 369 s on one H100.", "DD-r²SCAN relaxation of the perfect supercell, and band edges in the primitive cell, in our DFT code (144 atoms): 24 s on one H200.", "HISS in our DFT code: both charges' relaxations, the points of both curves, and the searches for lower electronic states (144 atoms): 394 s on one H100.", "HISS relaxation of the perfect supercell, and band edges in the primitive cell, in our DFT code (144 atoms): 34 s on one H200.", "r²SCAN in our DFT code: both charges' relaxations, the points of both curves, and the searches for lower electronic states (144 atoms): 1,768 s on 32 vCPUs (AMD EPYC 9755).", "r²SCAN relaxation of the perfect supercell, and band edges in the primitive cell, in our DFT code (144 atoms): 17 s on 32 vCPUs (AMD EPYC)."]}